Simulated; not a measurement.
{"formula": "Sr3LaMn4O12", "space_group": "Pmm2", "property": "orbital make-up of the electronic states", "method": {"name": "r²SCAN+U (U = 1.7 eV on Mn), with Löwdin's projections of the states", "program": "our DFT code", "known_error": "In our tests on eleven compounds of Cr to Ni, VASP's U, which acts on other orbitals than our DFT code's, gave the d states 1 to 9 points more of the valence edge, in one made the lowest empty state another band's, and moved the d states' centre up by up to 0.4 eV and the anion's p down by up to 0.6 in the five where those were compared, while another choice of orbitals often changes a share by 10 to 60% of itself."}, "notes": ["Our DFT code projects the states on free atoms' orbitals, made orthogonal by Löwdin's method, and our own script averages over energy, so counts and shares are approximate.", "A shell's centre is the mean energy of the middle 80% of its filled states, over all its element's atoms, and its marks are the means around their 10% and 90% points. Its count includes its share of the bonds, so a formally empty shell has one too.", "What a shell has below the lowest energy that is counted, as in the 2s bands of N, O and F, is left out, so its count can be short.", "Energies are from the Fermi level, and states are counted down to −12 eV. A shell may have gaps between its marks, so its centre is a mean and needn't be a level. Weight in a distant band can pull a mark far out, and the centre too.", "The U lowers the filled states of the shell that it acts on and raises the empty ones, so these figures depend on its size.", "Densities of states are of both spins, and are converged to about 5%, except beside narrow peaks and in dips. Those at the Fermi level are averaged over about 0.1 eV, so beside a steep edge they take in its tail.", "The rest of the states lies in shells that aren't named, such as most elements' outer s, or in no orbital, as between the atoms. Most metals' empty p shells aren't projected on, so their neighbours' counts and shares take in part of that weight.", "The empty d shell of Sr is projected on for the shares, and not for the counts.", "The d shells of Sr and La are wide enough to take in part of the neighbours' states, so their weight in the filled states and at the Fermi level can be too high.", "The f shell of La is empty in the free atom, so its count is mixed in from other states, and its weight in the filled states and at the Fermi level depends much on the projection.", "The remaining notes are on the crystal's structure and ground state.", "r²SCAN+U can choose the wrong magnetic order, or give one to a crystal that really has none."], "caution": "The crystal's structure or ground state is in some doubt; see the notes after the results.", "values": {"filled_shells": {"La 5d": {"electrons_per_atom": 1.1, "centre_eV": -3.48, "lower_mark_eV": -5.9, "upper_mark_eV": -1.7}, "La 4f": {"electrons_per_atom": 0.2, "centre_eV": -2.46, "lower_mark_eV": -5.2, "upper_mark_eV": -1.3}, "Mn 3d": {"electrons_per_atom": 4.8, "centre_eV": -4.57, "lower_mark_eV": -6.2, "upper_mark_eV": -1.5}, "O 2p": {"electrons_per_atom": 5.1, "centre_eV": -3.17, "lower_mark_eV": -5.8, "upper_mark_eV": -1.3}}, "states_at_the_fermi_level_per_eV_per_atom": 0.099, "mean_states_per_eV_per_atom_in_ranges_from_the_fermi_level": {"−1.5 to 0 eV": 0.4, "−0.3 to 0 eV": 0.11, "0 to 0.3 eV": 0.082, "0 to 1.5 eV": 0.099}, "shares_at_the_fermi_level_percent": {"Mn 3d": 62, "O 2p": 28, "the rest": 10}, "states_at_the_fermi_level_per_eV_per_atom_of_its_element": {"Sr 4d": 0.001, "La 5d": 0.002, "La 4f": 0.001, "Mn 3d": 0.31, "O 2p": 0.045}}, "structure": {"cell": {"a": 5.448, "b": 7.564, "c": 5.464}, "sites": [["Sr", "1a", 0, 0, 0], ["Sr", "1b", 0, 0.5, 0.0014], ["Sr", "1c", 0.5, 0, 0.5022], ["La", "1d", 0.5, 0.5, 0.5057], ["Mn", "2g", 0, 0.2483, 0.502], ["Mn", "2h", 0.5, 0.2482, 0.0026], ["O", "1a", 0, 0, 0.4771], ["O", "1b", 0, 0.5, 0.5255], ["O", "1c", 0.5, 0, 0.0262], ["O", "1d", 0.5, 0.5, 0.9743], ["O", "4i", 0.2525, 0.2428, 0.7498], ["O", "4i", 0.2542, 0.2672, 0.2565]], "relaxed_in": "r²SCAN+U (U = 1.7 eV on Mn)", "starting_structure": "a calculated one from the Materials Project"}, "ground_state": {"method": "r²SCAN+U", "program": "our DFT code", "energy_above_hull_meV_per_atom": 10, "magnetic_order": "antiferromagnetic"}, "notes_on_the_results": {"notes": ["Within 1.5 eV of the Fermi level the density of states, per eV and atom and averaged over about 0.1 eV, is highest (1.49) at the lower end of that range. Within 1.5 eV of the Fermi level it is lowest (0.023) at −0.65 eV.", "The remaining notes are on the crystal's structure and ground state.", "The crystal's relaxation began in space group P2 with 20 atoms in the primitive cell, and ended within 0.03 Å of the higher symmetry of space group Pmm2.", "Against the structure on which the magnetic orders were first compared, the lowest one's relaxation strains the crystal by up to 1.1%.", "The electrons with a U may settle in several states, and this is the lowest that a search found in this cell.", "The crystal comes out as a metal with its U, which suits insulators: a U favours moments, and an order of charges or orbitals that would open a gap can be missed."]}, "run_times": {"this_property": ["Our DFT code, r²SCAN+U single point with density of states, 2 runs (20 atoms, 245 k-points, 1,296-point k-mesh for the density of states, spin-polarised): 4.1 to 5.2 min each on 16 vCPUs (AMD EPYC).", "Of these, the runs added for the analysis of the shells (methods run: r²SCAN+U) used 65 vCPU-minutes.", "Of these, the runs added for the analysis of the Fermi level (methods run: r²SCAN+U) used 83 vCPU-minutes.", "A calculation may also rest on runs that weren't added for it."]}}